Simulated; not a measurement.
{"formula": "Y7Zn", "space_group": "P4/mmm", "property": "plasma frequency and Fermi velocity", "method": {"name": "r²SCAN", "program": "The DFT code and BoltzTraP2 26.3.1", "known_error": "In our tests on 28 metals, its plasma frequencies missed the measured ones by 13% in the median and were mostly too high, most of all in the magnets Fe and FeSn, at 1.7 and 2.6 times the measured."}, "notes": ["BoltzTraP2 interpolated the bands from 546 irreducible k-points. The sums over the Fermi surface are at 300 K, without spin–orbit coupling, averaged over magnetic domains. The plasma frequency is Drude's, unscreened. All electrons are taken to have one mean free path λ, which isn't calculated. Correlations that make electrons heavier are left out.", "These are the figures of the magnetic order that is given, and can change much with that order."], "caution": "The crystal's structure or ground state is in some doubt; see the notes after the results.", "values": {"plasma_frequency_eV": 2.15, "rms_fermi_velocity_1e5_m_per_s": 2.41, "resistivity_times_mean_free_path_1e-16_ohm_m2": 27.9, "lowest_plasma_frequency_eV": 1.15, "highest_plasma_frequency_eV": 2.5, "resistivity_times_mean_free_path_along_best_axis_1e-16_ohm_m2": 21.2, "resistivity_times_mean_free_path_along_worst_axis_1e-16_ohm_m2": 75.6}, "structure": {"cell": {"a": 3.604, "c": 18.958}, "sites": [["Y", "1a", 0, 0, 0], ["Y", "2g", 0, 0, 0.2699], ["Y", "2h", 0.5, 0.5, 0.1362], ["Y", "2h", 0.5, 0.5, 0.4075], ["Zn", "1b", 0, 0, 0.5]], "relaxed_in": "r²SCAN", "starting_structure": "a calculated one from the Alexandria database"}, "ground_state": {"method": "r²SCAN", "program": "dft", "energy_above_hull_meV_per_atom": 41, "magnetic_order": "antiferromagnetic"}, "repeats": [{"of": "a sum over the Fermi surface", "report": ["It gave no result. The electrons settled in another state when the bands were calculated."]}], "notes_on_the_results": {"notes": ["The plasma frequency is 2.50 eV in the ab plane and 1.15 along c, with a root mean square of 2.15. On their own k-mesh, these sums have 0.93 states per eV and atom at the Fermi level.", "The resistivity times λ is 21.2 × 10⁻¹⁶ Ω m² in the ab plane and 75.6 along c, with a harmonic mean of 27.9.", "The remaining notes are on the crystal's structure and ground state.", "DFT often gives a metal weak moments that the real one lacks, so this one's may not be real.", "In its magnetic order, a distortion shifts atoms by up to 0.02 Å, which is averaged out in the structure that is given."]}, "run_times": {"this_property": ["r²SCAN single point with band energies, 7 runs (16 atoms, 200 k-points, spin-polarised): from 53 s (bands at 42 k-points) to 4.0 min (bands at 546 k-points) on 16 vCPUs (AMD EPYC), summing to 20 min.", "BoltzTraP2, band interpolation and Boltzmann transport, 4 runs (16 atoms): from 3 s (28 bands, 42 irreducible k-points) to 5 s (32 bands, 546 irreducible k-points) on 4 vCPUs (AMD EPYC), summing to 14 s.", "Together these used 5.2 vCPU-hours."]}}